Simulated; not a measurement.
{"material": "amorphous Co₈₅Nb₁₀Zr₅", "nominal_atomic_percent": {"Co": 85, "Nb": 10, "Zr": 5}, "how_its_cells_were_made": "The learned potential PET-OMat-S 1.0 cooled 4 melts of about 100 atoms (starting temperature 1600 to 1900 K) at 13 to 15 K/ps, with its pressure corrected to DFT's, to 45% of their starting temperature, and then to 300 K in a few ps. VASP, in r²SCAN at one k-point, with collinear spin from a ferromagnetic start, then relaxed each glass's atoms and volume at 0 K. So fast a quench leaves more disorder than a real glass has, and the composition may really crystallise or unmix.", "cell": "Number 4 of 4. One cell's values scatter about the glass's.", "atoms_in_the_cell": {"Co": 86, "Nb": 10, "Zr": 5}, "structure": {"method": "A learned potential's quench, relaxed in r²SCAN by VASP.", "cubic_cell_side_angstrom": 10.701, "positions_angstrom": {"Co": [[7.36, 3.86, 4.56], [3.8, 1.15, 3.06], [0.87, 3.96, 1.71], [5.88, 8.31, 8.77], [6.7, 8.19, 2.01], [0.93, 0.94, 7.28], [4.07, 8.6, 2.62], [10.49, 1.61, 9.25], [1.42, 1.47, 1.59], [3.0, 9.66, 7.12], [1.24, 2.67, 5.78], [10.65, 8.68, 1.87], [6.85, 8.91, 6.28], [8.58, 8.09, 8.01], [5.51, 5.28, 7.18], [0.37, 7.7, 8.41], [8.57, 4.22, 9.54], [9.71, 3.25, 5.39], [10.02, 8.68, 10.24], [5.87, 1.8, 8.23], [2.06, 7.3, 6.78], [8.57, 1.9, 3.88], [7.6, 5.88, 3.2], [8.88, 7.32, 1.45], [3.8, 2.18, 5.09], [10.63, 8.82, 4.21], [7.13, 6.3, 8.48], [5.72, 5.6, 4.91], [9.34, 5.0, 1.05], [9.38, 4.11, 3.13], [8.55, 7.77, 4.22], [0.58, 5.06, 6.53], [6.19, 4.0, 9.13], [10.43, 6.31, 2.91], [7.63, 1.08, 1.89], [4.83, 4.43, 0.81], [10.17, 7.41, 6.2], [2.97, 7.96, 8.95], [4.6, 2.35, 10.2], [5.3, 10.22, 7.56], [9.96, 0.27, 2.57], [5.19, 6.32, 2.51], [8.15, 1.94, 8.76], [2.62, 4.33, 10.43], [5.7, 10.3, 2.4], [2.49, 8.7, 4.89], [9.91, 10.13, 8.34], [0.76, 4.5, 4.18], [7.59, 10.35, 8.06], [7.67, 8.43, 10.2], [3.2, 2.89, 1.43], [2.31, 2.92, 3.57], [7.54, 6.61, 6.11], [8.41, 9.63, 1.46], [9.34, 5.54, 5.06], [0.16, 2.23, 3.47], [7.08, 2.66, 0.04], [1.65, 3.36, 8.14], [1.91, 7.61, 2.72], [4.95, 8.43, 0.28], [3.96, 3.73, 8.41], [2.64, 5.25, 2.6], [5.48, 2.01, 1.64], [10.1, 3.28, 7.68], [6.19, 1.71, 3.96], [3.8, 0.25, 0.97], [3.55, 6.66, 0.91], [2.16, 0.48, 5.24], [1.41, 9.97, 8.93], [0.75, 9.42, 6.43], [9.22, 6.49, 9.87], [1.96, 5.69, 8.51], [9.21, 1.26, 6.72], [0.19, 10.63, 0.37], [1.19, 6.66, 4.71], [9.48, 5.7, 7.76], [0.2, 4.05, 9.93], [6.92, 1.03, 6.18], [3.68, 6.8, 4.28], [5.48, 3.12, 6.16], [3.8, 10.24, 9.33], [8.71, 0.22, 10.29], [9.07, 9.58, 6.15], [7.25, 3.53, 2.2], [6.05, 7.88, 4.22], [10.46, 0.44, 4.95]], "Nb": [[2.21, 1.6, 9.97], [3.45, 1.5, 7.36], [4.66, 7.54, 6.58], [4.87, 3.87, 3.39], [7.8, 10.17, 4.01], [1.79, 10.26, 3.01], [9.6, 2.38, 0.92], [7.73, 3.99, 7.01], [4.43, 6.05, 9.29], [2.3, 9.09, 0.48]], "Zr": [[6.88, 5.9, 0.45], [0.95, 6.41, 0.3], [3.14, 4.74, 6.0], [4.72, 10.25, 4.95], [6.18, 0.05, 10.43]]}}, "density": {"method": "The volume that VASP's r²SCAN gave after the learned potential's quench.", "known_error": "Against 31 measured amorphous metals it was 3% high on average, and its root-mean-square error in a change was 9%.", "g_per_cm3": 8.75}}